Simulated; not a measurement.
{"formula": "Cs3OsF7", "space_group": "P4/mbm", "property": "band gap", "method": {"name": "HSE06, without phonons or spin–orbit coupling", "program": "dft", "known_error": "In our one test on a magnet of a 4d or 5d metal HSE06's gap was about 2 eV wider than the measured one, and in 44 magnetic insulators of 3d metals it missed by 0.7 eV on average."}, "notes": ["Spin–orbit coupling, which is left out, may change this gap.", "The remaining notes are on the crystal's structure and ground state.", "The magnetic orders were compared without spin–orbit coupling, which is strong on Os, and can change which is lowest.", "r²SCAN can choose the wrong magnetic order, or give one to a crystal that really has none."], "caution": "The crystal's structure or ground state is in some doubt; see the notes after the results.", "structure": {"cell": {"a": 8.517, "c": 6.265}, "sites": [["Cs", "2a", 0, 0, 0], ["Cs", "4h", 0.189, 0.689, 0.5], ["Os", "2d", 0, 0.5, 0], ["F", "2b", 0, 0, 0.5], ["F", "4g", 0.1636, 0.6636, 0], ["F", "8k", 0.3856, 0.8856, 0.218]], "relaxed_in": "r²SCAN", "starting_structure": "a calculated one from the Alexandria database"}, "values": {"band_gap_eV": 2.25, "gap_type": "direct", "valence_top_at": "Γ", "conduction_bottom_at": "Γ", "least_direct_gap_eV": 2.25, "band_gap_with_spin_orbit_eV": null}, "ground_state": {"method": "r²SCAN", "program": "dft", "energy_above_hull_meV_per_atom": 0, "band_gap_eV": 0.69, "band_gap_with_spin_orbit_eV": 0.69, "magnetic_order": "ferromagnetic", "kind_of_order_is_decided_in_this_method": false}, "notes_on_the_results": {"notes": ["Both edges belong to the minority spin.", "The valence bands are as high at M, to within 0.01 eV.", "HSE06 with spin–orbit coupling isn't set up here for magnets. The change that the coupling makes in r²SCAN would leave a gap of 2.25 eV, but what it does to this partly filled shell there needn't hold in HSE06.", "The remaining notes are on the crystal's structure and ground state.", "The magnetic order is undecided, since the lowest states are too close to rank with confidence.", "The gap depends on the order: in r²SCAN and on the same k-points, another state, with opposed spins and no net moment, has a gap that is 0.06 eV wider.", "By the formula's charges, its Os has four 5d electrons, and in an octahedron spin–orbit coupling usually leaves such an ion with no moment (J = 0). So the real crystal may well have no moments on Os, and no order of them. In our tests K₂OsBr₆ and Ba₂YIrO₆ kept their moments even with the coupling, though both are really non-magnetic (Warzanowski et al., doi:10.1103/PhysRevB.108.125120, 2023; and Hammerath et al., arXiv:1707.06027, 2017)."]}, "run_times": {"this_property": ["HSE06 single point (22 atoms, 16 k-points, spin-polarised): 20 s on 16 vCPUs (AMD EPYC)."]}}